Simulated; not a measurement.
{"series": "1.63 guests per nm² at the asymmetric 52.2° boundary (3 -4 0)/(2 -11 10) (Σ75) of NiAl (CsCl type)", "what_changes": "the guest", "about": "These values are gathered from the members' own records, and the series may have further members that aren't given here. A pair of members is compared in the methods that have both. The methods disagree on it if two put it in opposite orders, each by more than any stated margin, and it's otherwise too close to tell if one is within that margin. Signs are counted likewise. A percentage is null where the mean size is within the margin. Agreement between methods doesn't show that they're right.", "quantities": [{"quantity": "the added specific resistance at 300 K, in fΩ m²", "methods_and_checks": ["Plane-wave DFT, of one flat boundary in a small repeat, which r²SCAN relaxed from learned potentials' proposals. Clean, it has about 0.72 fΩ m² in r²SCAN. A resistance is from the Landauer transmission, and leaves out the perfect crystals' ballistic one. We found no usable measurement of what a known amount of an impurity adds to a boundary's resistance. On elemental metals' clean boundaries this method missed its lab check, as in earlier studies, since real polycrystals resisted up to several times as much. These energies haven't been compared with measurements."], "agreement": {"margin": 0.01, "all methods": {"on_each_pair's_order": {"agree": 5, "disagree": 0, "too_close_to_tell": 1}}, "PBEsol against r²SCAN": {"on_each_pair's_order": {"agree": 6, "disagree": 0}, "mean_difference": -0.00225, "mean_absolute_difference_as_percent_of_the_mean_size": 7.4}, "LAK against r²SCAN": {"on_each_pair's_order": {"agree": 5, "disagree": 0, "too_close_to_tell": 1}, "mean_difference": -0.00175, "mean_absolute_difference_as_percent_of_the_mean_size": 15.3}}}, {"quantity": "the segregation energy from the bulk, in eV for each guest, which favours the boundary if negative"}]}